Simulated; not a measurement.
{"formula": "NbAl2", "space_group": "Cmmm", "property": "optical response and colour of a metal", "method": {"name": "r²SCAN", "program": "dft", "known_error": "In our tests on 21 metals, its reflectance near 633 nm missed the measured one by 4 percentage points in the median, but by 19 to 28 in copper, TiN and AuAl₂, and in an earlier test by 38 in VN."}, "notes": ["The spectrum is that of independent particles, without local fields or spin–orbit coupling. The free electrons' damping isn't calculated, but taken as 0.1 eV. The transitions between bands are smeared by 0.1 eV, and their lifetimes, which would smooth peaks and dips, are left out.", "A reflectance is a flat surface's at normal incidence, and the colour is that of its mirror reflection in daylight. They and ε are means over polarisations. The film is free-standing and has that mean ε, and the sunlight is AM1.5G. The sphere is far smaller than the wavelength, and a value for a range is a mean over photon energy.", "The lowest plasmon is taken as the first energy at which ε₁ rises through zero with an ε₂ under 2, or under 5 if that zero is sharp. The strongest peak of energy loss can lie far higher. Over 8 eV ε₁ often grazes zero, so the plasmon can be many eV wide, and another zero could have counted. Its energy hasn't been tested against measurement."], "values": {"unscreened_plasma_energy_of_free_electrons_eV": 4.21, "least_unscreened_plasma_energy_over_polarisations_eV": 4.14, "polarisation_of_plasmon_and_onset": "none, as they are those of the mean ε", "lowest_plasmon_eV": 17.8, "interband_onset_eV": null, "reflectance_percent": {"450 nm": 47, "550 nm": 45, "633 nm": 49, "650 nm": 50}, "permittivity_at_633_nm": {"ε1": 1.3, "ε2": 17}, "interband_ε2": {"0.5 eV": 18, "0.75 eV": 22, "1 eV": 28, "1.25 eV": 36, "1.5 eV": 27, "2 eV": 16, "3 eV": 16, "5 eV": 11}, "colour_CIELAB": {"L*": 73, "a*": 3, "b*": -1, "C*": 3}, "sunlight_absorbed_by_an_opaque_piece_percent": 46, "daylight_through_a_10_nm_film_percent": 29, "width_of_hyperbolic_range_eV": 0.0, "absorption_of_a_small_sphere_in_water_um2_per_um3": {"400 to 700 nm": 14, "700 to 1350 nm": 4.9}, "mean_interband_ε2_from_800_to_2500_nm": 27}, "structure": {"cell": {"a": 3.937, "b": 12.503, "c": 3.926}, "sites": [["Nb", "4i", 0, 0.3511, 0], ["Al", "2a", 0, 0, 0], ["Al", "2c", 0.5, 0, 0.5], ["Al", "4j", 0, 0.1769, 0.5]], "relaxed_in": "r²SCAN", "starting_structure": "a calculated one from the Alexandria database"}, "ground_state": {"method": "r²SCAN", "program": "dft", "energy_above_hull_meV_per_atom": 55, "magnetic_order": "none"}, "notes_on_the_results": {"notes": ["The free electrons' plasma energy is 4.21 eV (4.1 along a, 4.1 along b and 4.3 along c). The mean ε₁ first rises through zero at 0.72 eV, but with an ε₂ of 26 that is too damped to count as a plasmon. The lowest zero that is sharp, or has little loss, is the plasmon at 17.80 eV.", "Up to 8 eV, the mean ε₂ of the transitions between bands has a local peak of 36 at 1.2 eV. It is already over 1 at 0.3 eV, the lowest energy that is looked at, so no onset is given. A clear window, in which it stays under 1 just above the plasmon, is looked for only where the plasmon lies under 5 eV.", "At 633 nm, depending on the polarisation, it reflects 48% along a, 54% along b and 45% along c, a contrast of 9 points.", "The absorption of a small sphere of it in water has no strong, clear peak between 0.5 and 5 eV, but rises to 44 μm² per μm³ by 5 eV. The sphere's plasmon needs ε₁ near −3.5 and a small ε₂.", "From 3.74 eV to 5.96 eV, ε₁ is negative for one polarisation and positive for another, and that is the widest of several such stretches. But to count as hyperbolic it has to be larger in size than ε₂ in both, and no such range is 0.05 eV wide. Within that stretch it comes nearest at 4.76 eV, where ε is −2.8 + 11i along a, 3.0 + 12i along b and −2.2 + 12i along c.", "The remaining notes are on the crystal's structure and ground state.", "Another structure of this formula, one from Alexandria in space group I4_1/amd, lies 6 meV per atom below the crystal."]}, "run_times": {"this_property": ["r²SCAN single point with independent-particle optics (6 atoms, 648 k-points, 324-point k-mesh for the optics, 61 bands, k·p interpolation between the k-points): 54 s on 4 vCPUs (AMD EPYC)."]}}